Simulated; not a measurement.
{"formula": "RbK2Gd(PO4)2", "space_group": "P-3m1", "property": "effective masses", "method": {"name": "r²SCAN without spin–orbit coupling or phonons, as the bare bands' conductivity masses, averaged over each edge's carriers at 300 K", "program": "The DFT code and BoltzTraP2 26.3.1"}, "notes": ["A carrier's mass is the harmonic mean over directions.", "The distance to the next band is the least at one k-point, among the states within 0.1 eV of the edge.", "A density-of-states mass is that of one band with both spins which would hold as many carriers.", "Spin–orbit coupling on its heavy atoms can change the masses markedly.", "The moments are held in their order, which a real crystal may have lost at 300 K. Another order, even of nearly the same energy, can halve or double a heavy mass.", "Values are capped at 50 mₑ. A heavier mass is only rough, and the interpolation's noise can make it far too light.", "The remaining notes are on the crystal's structure and ground state.", "The gap in r²SCAN is typically 20 to 30% too narrow, by our tests.", "r²SCAN can choose the wrong magnetic order, or give one to a crystal that really has none."], "caution": "Some of these results are doubtful; see the notes after them.", "values": {"electron_mass_mₑ": "over 50", "electron_masses_by_direction_mₑ": {"in the ab plane": "over 50", "along c": "over 50"}, "electron_density_of_states_mass_mₑ": 24, "effective_density_of_conduction_states_at_300_K_per_cm3": 3e+21, "conduction_bottom_at": "A", "distance_to_the_next_conduction_band_of_its_spin_eV": 0.08, "distance_to_the_conduction_bottom_of_the_other_spin_eV": 0.93, "hole_mass_mₑ": 5.6, "hole_masses_by_direction_mₑ": {"in the ab plane": 7.3, "along c": 3.9}, "hole_density_of_states_mass_mₑ": 5.0, "effective_density_of_valence_states_at_300_K_per_cm3": 2.8e+20, "valence_top_at": "K", "distance_to_the_next_valence_band_of_its_spin_eV": 0.0, "distance_to_the_valence_top_of_the_other_spin_eV": 0.06}, "structure": {"cell": {"a": 5.707, "c": 7.738}, "sites": [["Rb", "1a", 0, 0, 0], ["K", "2d", "1/3", "2/3", 0.2715], ["Gd", "1b", 0, 0, 0.5], ["P", "2d", "1/3", "2/3", 0.7452], ["O", "2d", "1/3", "2/3", 0.9397], ["O", "6i", 0.1866, 0.8134, 0.6722]], "relaxed_in": "r²SCAN", "starting_structure": "a calculated one from the Open Quantum Materials Database"}, "ground_state": {"method": "r²SCAN", "program": "dft", "energy_above_hull_meV_per_atom": 11, "magnetic_order": "ferromagnetic", "kind_of_order_is_decided_in_this_method": false}, "notes_on_the_results": {"notes": ["Electrons, whose edge lies at A: 1000 mₑ in the ab plane and 440 along c, with a harmonic mean of 700. Their density-of-states mass, that of one band with both spins which would hold as many carriers as all their valleys do, is 24.3 mₑ. At the edge's own wavevector, the next band of its spin lies 0.12 eV higher. Among the states within 0.1 eV of the edge, that vertical distance falls to about 0.08 eV. The other spin's edge lies about 0.93 eV higher.", "HSE06 puts the conduction bottom at Γ, so the electrons' masses may differ from these.", "The conduction bottom is probably gadolinium's empty 4f level, as it chiefly was in 161 of the 162 similar crystals with such heavy electrons whose edges we analysed. The electrons' masses then depend strongly on where that level falls, and in one repeat a second code's was nearly three times as heavy.", "The remaining notes are on the crystal's structure and ground state.", "The magnetic order is undecided, since the lowest states are too close to rank with confidence."], "on_the_method": {"known_error": "We have no test on magnets or on bands as narrow as its electrons' and holes', whose masses depend strongly on the functional, and whose real carriers often hop as small polarons."}}, "run_times": {"this_property": ["r²SCAN single point with band energies, 5 runs (14 atoms, 240 k-points, spin-polarised): from 18 s (bands at 38 k-points) to 45 s (bands at 229 k-points) on 16 vCPUs (Intel Xeon), summing to 2.6 min.", "BoltzTraP2, band interpolation and Boltzmann transport (14 atoms, 17 bands, 322 irreducible k-points): 9 s on 4 vCPUs (AMD EPYC).", "Together these used 42 vCPU-minutes."]}}